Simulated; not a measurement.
{"formula": "Y5Ru2Pt", "space_group": "I4/mcm", "property": "magnetic moments under pressure", "method": {"name": "r²SCAN, from cells of slightly less and more volume with the shape and atoms relaxed, at 0 K", "program": "dft", "known_error": "In our tests of r²SCAN on three strongly magnetic metals, the net moment's fall with pressure was within 12% of the measured one in two of them, but three times too small in YFe₂, and in 29 crystals whose d ln m/d ln V was 1 or more, another meta-GGA found no magnetic order in half, and typically differed by a factor of two in the rest."}, "notes": ["The values leave out spin–orbit coupling."], "caution": "The crystal's structure or ground state is in some doubt; see the notes after the results.", "values": {"log_moment_slope_with_log_volume": 7.1, "hydrostatic_bulk_modulus_GPa": 72.1}, "structure": {"cell": {"a": 7.359, "c": 14.07}, "sites": [["Y", "4c", 0, 0, 0], ["Y", "16l", 0.1762, 0.6762, 0.1407], ["Ru", "8h", 0.3779, 0.8779, 0], ["Pt", "4a", 0, 0, 0.25]], "relaxed_in": "r²SCAN", "starting_structure": "a calculated one from the Alexandria database"}, "ground_state": {"method": "r²SCAN", "program": "dft", "energy_above_hull_meV_per_atom": 23, "magnetic_order": "ferromagnetic", "kind_of_order_is_decided_in_this_method": false}, "notes_on_the_results": {"notes": ["With 2% less and more volume (steps of 0.02 in ln V), and the shape and atoms relaxed, in the same magnetic order, the pressure changes by +1.48 and −1.41 GPa, which is a bulk modulus of 72.1 GPa. Each 1% of volume changes a by 0.21% and c by 0.59%.", "The integral of the spin density's size, which is 0.13 μB per atom, changes by −16.62% when squeezed and by +11.77% when stretched, so d ln m/d ln V is 7.10. The net moment changes by −0.092 and +0.059 μB per formula unit.", "The remaining notes are on the crystal's structure and ground state.", "The magnetic order is undecided, since the lowest states are too close to rank with confidence. DFT often gives a metal weak moments that the real one lacks, so this one's may not be real."]}, "run_times": {"this_property": ["r²SCAN relaxation in a fixed cell, 7 runs (16 atoms, 245 k-points, spin-polarised): from 28 s (1 step) to 81 s (5 steps) on 16 vCPUs (AMD EPYC), summing to 6.4 min."]}}